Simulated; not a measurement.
{"formula": "K3Gd(C2O4)3·3H2O", "space_group": "P-1", "property": "Mössbauer parameters", "of": {"nucleus": "155Gd"}, "method": {"name": "r²SCAN+rVV10", "program": "dft", "known_error": "In our tests its isomer shifts missed 17 measured ones by 0.02 mm/s on average, of a range of 0.7."}, "notes": ["The parameters are for atoms at rest. Velocities are for the γ ray of 86.5 keV. The coupling is eQVzz, for the ground level's tabulated quadrupole moment Q of +1270 mb (Stone, IAEA, INDC(NDS)-0833, 2021).", "The isomer shift is against a source in SmPd₃, from the density at the nucleus by a straight line that is fitted to the measured shifts of 17 sites. Thirteen of those sites are in closely related silicides, and none is in an oxide. In our tests on three metals, Vzz was 0.4 to 1.6 times the measured one.", "Spin–orbit coupling is left out, which can move the gradients at and beside Gd. In our tests it moved some heavy elements' by next to nothing, and Bi's in Bi₂Se₃ by over half.", "The gradients are those of the magnetic state, whose order, uneven filling of the orbitals or slight distortion can give a site a gradient or an asymmetry that the structure's symmetry forbids.", "Where the asymmetry is near 1, the signs and Vzz's axis say little.", "The remaining notes are on the crystal's structure and ground state.", "The gap in r²SCAN+rVV10 is typically 20 to 30% too narrow, by our tests.", "r²SCAN+rVV10 can choose the wrong magnetic order, or give one to a crystal that really has none."], "caution": "The crystal's structure or ground state is in some doubt; see the notes after the results.", "values": {"sites": {"Gd": {"isomer_shift_mm_per_s": 0.59, "quadrupole_coupling_mm_per_s": 1.08, "Vzz_1e21_V_per_m2": 2.46, "asymmetry": 0.86, "Vzz_axis": "towards a neighbouring O"}}}, "structure": {"cell": {"a": 8.377, "b": 9.208, "c": 9.579, "alpha": 98.32, "beta": 90.16, "gamma": 96.03}, "sites": [["K", "2i", 0.0449, 0.3136, 0.3892], ["K", "2i", 0.2932, 0.139, 0.1115], ["K", "2i", 0.3443, 0.7888, 0.3012], ["Gd", "2i", 0.2317, 0.3561, 0.7771], ["H", "2i", 0.1377, 0.857, 0.9731], ["H", "2i", 0.2707, 0.1044, 0.5332], ["H", "2i", 0.2705, 0.7604, 0.9955], ["H", "2i", 0.3751, 0.2415, 0.4987], ["H", "2i", 0.377, 1.0121, 0.7943], ["H", "2i", 0.4265, 0.8846, 0.6869], ["C", "2i", 0.0342, 0.4588, 0.0566], ["C", "2i", 0.0343, 0.9227, 0.322], ["C", "2i", 0.0703, 0.0238, 0.7906], ["C", "2i", 0.3248, 0.6143, 0.6002], ["C", "2i", 0.4706, 0.5772, 0.0002], ["C", "2i", 0.4928, 0.5789, 0.6493], ["O", "2i", -0.0018, 0.7906, 0.3433], ["O", "2i", 0.0126, 0.5087, 0.8194], ["O", "2i", 0.0263, 0.9039, 0.8311], ["O", "2i", 0.1304, 0.3668, 0.0162], ["O", "2i", 0.146, 0.0111, 0.3791], ["O", "2i", 0.1954, 0.1088, 0.8326], ["O", "2i", 0.2128, 0.5094, 0.5967], ["O", "2i", 0.2127, 0.838, 0.0456], ["O", "2i", 0.3091, 0.7389, 0.5703], ["O", "2i", 0.3375, 0.1912, 0.5791], ["O", "2i", 0.3497, 0.5846, 0.9254], ["O", "2i", 0.3891, 0.327, 0.3536], ["O", "2i", 0.4521, 0.3151, 0.9246], ["O", "2i", 0.47, 0.9636, 0.7607], ["O", "2i", 0.4942, 0.4548, 0.6894]], "relaxed_in": "r²SCAN+rVV10", "starting_structure": "a calculated one from the Materials Project"}, "ground_state": {"method": "r²SCAN+rVV10", "program": "dft", "energy_above_hull_meV_per_atom": 50, "magnetic_order": "ferromagnetic", "kind_of_order_is_decided_in_this_method": false}, "notes_on_the_results": {"notes": ["No hyperfine field is given, since in our tests at Eu and Gd its contact part was 3 to 8 times the whole measured field.", "The remaining notes are on the crystal's structure and ground state.", "The magnetic order is undecided, since the lowest states are too close to rank with confidence."]}, "run_times": {"this_property": ["r²SCAN+rVV10 single point with electric field gradients (62 atoms, 60 k-points, spin-polarised): 2.1 min on 16 vCPUs (AMD EPYC)."]}}